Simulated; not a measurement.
{"formula": "Li2BeSiS4", "space_group": "I-4", "property": "band gap", "method": {"name": "HSE06, without phonons or spin–orbit coupling, but for the values that name the coupling", "program": "dft", "known_error": "In our tests on crystals other than halides to which it gave 4 to 6 eV, HSE06 missed 14 measured band gaps by 0.4 eV on average, nearly always too narrow, and 28 edges of absorption by as much, either way."}, "values": {"band_gap_eV": 4.24, "gap_type": "direct", "valence_top_at": "Γ", "conduction_bottom_at": "Γ", "least_direct_gap_eV": 4.24, "band_gap_with_spin_orbit_eV": 4.24}, "structure": {"cell": {"a": 5.488, "c": 9.454}, "sites": [["Li", "2a", 0, 0, 0], ["Li", "2c", 0, 0.5, 0.25], ["Be", "2b", 0, 0, 0.5], ["Si", "2d", 0, 0.5, 0.75], ["S", "8g", 0.2033, 0.2516, 0.6226]], "relaxed_in": "r²SCAN", "starting_structure": "a calculated one from the Alexandria database"}, "ground_state": {"method": "r²SCAN", "program": "dft", "energy_above_hull_meV_per_atom": 0, "band_gap_eV": 3.66, "magnetic_order": "none"}, "notes_on_the_results": {"notes": ["Spin–orbit coupling doesn't change the gap in r²SCAN on this structure, and so is taken not to change HSE06's."]}, "run_times": {"this_property": ["HSE06 single point with band energies (8 atoms, 32 k-points, bands at 5 k-points): 10 s on 16 vCPUs (Intel Xeon 6975P-C).", "r²SCAN+SOC single point with band energies (8 atoms, 75 k-points, with a search for the band edges over many further k-points): 13 s on 16 vCPUs (AMD EPYC).", "Together these used 6.1 vCPU-minutes.", "Of these, the runs added for a study of the band edges with spin–orbit coupling (methods run: r²SCAN+SOC) used 3.5 vCPU-minutes.", "A calculation may also rest on runs that weren't added for it."]}}